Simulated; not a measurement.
{"formula": "Pt8Cu2In", "space_group": "C2/m", "property": "electric field gradients and quadrupole couplings", "method": {"name": "r²SCAN", "program": "dft", "known_error": "These runs use's own PAW data, which differ from the ground state's."}, "notes": ["The gradients are for atoms at rest. Vzz is the tensor's principal value of largest size. A coupling is the size of eQVzz/h, for the isotope's tabulated quadrupole moment Q (Stone, IAEA, INDC(NDS)-0833, 2021). A site's number counts its element's sites in the structure's order.", "Spin–orbit coupling is left out, which can move the gradients at and beside Pt and In. In our tests it moved some heavy elements' by next to nothing, and Bi's in Bi₂Se₃ by over half."], "caution": "Some of these results are doubtful; see the notes after them.", "structure": {"cell": {"a": 14.114, "b": 3.922, "c": 6.209, "beta": 105.7}, "sites": [["Pt", "4i", 0.0975, 0, 0.4564], ["Pt", "4i", 0.1835, 0, 0.9152], ["Pt", "4i", 0.3578, 0, 0.8029], ["Pt", "4i", 0.4503, 0, 0.2791], ["Cu", "4i", 0.2726, 0, 0.3634], ["In", "2a", 0, 0, 0]], "relaxed_in": "r²SCAN", "starting_structure": "a calculated one from the Alexandria database"}, "values": {"sites": {"Pt1": {"Vzz_1e21_V_per_m2": 2.32, "asymmetry": 0.08, "Vzz_axis": "at 17° to its shortest bond (to Cu)"}, "Pt2": {"Vzz_1e21_V_per_m2": 3.74, "asymmetry": 0.89, "Vzz_axis": "at 55° to its shortest bond (to Cu)"}, "Pt3": {"Vzz_1e21_V_per_m2": -5.47, "asymmetry": 0.62, "Vzz_axis": "at 30° to its shortest bond (to Cu)"}, "Pt4": {"Vzz_1e21_V_per_m2": -5.04, "asymmetry": 0.18, "Vzz_axis": "at 29° to its shortest bond (to Cu)"}, "Cu": {"Vzz_1e21_V_per_m2": 1.09, "asymmetry": 0.96, "isotope": "63Cu", "quadrupole_coupling_size_MHz": 5.79, "highest_NQR_line_MHz": 3.31}, "In": {"Vzz_1e21_V_per_m2": 3.2, "asymmetry": 0.2, "isotope": "115In", "quadrupole_coupling_size_MHz": 59.7, "highest_NQR_line_MHz": 9.91}}}, "ground_state": {"method": "r²SCAN", "program": "dft", "energy_above_hull_meV_per_atom": 47, "magnetic_order": "none"}, "notes_on_the_results": {"notes": ["By Löwdin's projections in the DFT code, Pt2's d orbitals hold 9.01 electrons, and dxy + dx²−y² − (dxz + dyz)/2 − dz² is −0.05, with z along the axis of Vzz; Pt3's d orbitals hold 9.05 electrons, and dxy + dx²−y² − (dxz + dyz)/2 − dz² is +0.04, with z along the axis of Vzz; Pt4's d orbitals hold 9.05 electrons, and dxy + dx²−y² − (dxz + dyz)/2 − dz² is −0.01, with z along the axis of Vzz. These counts move charge from anions to cations, so they compare only between sites with like neighbours, and to about 0.03 electron. A positive imbalance makes Vzz more positive, but uneven p orbitals, which aren't counted, often outweigh it.", "The gradient at Pt1, Pt2, Pt3 and Pt4 is what is left of large parts that cancel.", "At Cu and In, a coarser mesh of k-points may change the gradient by up to a quarter, or by 0.04 × 10²¹ V/m² where it is small.", "We haven't compared a gradient at Pt1, Pt2, Pt3 and Pt4 with measurement, so the known error doesn't cover it.", "Where the asymmetry is near 1, Vzz's sign and axis say little."]}, "run_times": {"this_property": ["r²SCAN single point with electric field gradients (11 atoms, 1,250 k-points): 58 s on 16 vCPUs (Intel Xeon).", "r²SCAN single point with electric field gradients on a coarser k-mesh as a check (11 atoms, 600 k-points): 62 s on 4 vCPUs (Intel Xeon).", "r²SCAN single point (11 atoms, 600 k-points): 21 s on 16 vCPUs (Intel Xeon).", "Together these used 25 vCPU-minutes."]}}